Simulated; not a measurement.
{"formula": "BaPt2Sb2", "space_group": "P2_1/m", "property": "optical response and colour of a metal", "method": {"name": "r²SCAN", "program": "dft", "known_error": "In our tests on 21 metals, its reflectance near 633 nm missed the measured one by 4 percentage points in the median, but by 19 to 28 in copper, TiN and AuAl₂, and in an earlier test by 38 in VN."}, "notes": ["The spectrum is that of independent particles, without local fields or spin–orbit coupling. The free electrons' damping isn't calculated, but taken as 0.1 eV. The transitions between bands are smeared by 0.1 eV, and their lifetimes, which would smooth peaks and dips, are left out.", "A reflectance is a flat surface's at normal incidence, and the colour is that of its mirror reflection in daylight. They and ε are means over polarisations. The film is free-standing and has that mean ε, and the sunlight is AM1.5G. The sphere is far smaller than the wavelength, and a value for a range is a mean over photon energy.", "The lowest plasmon is taken as the first energy at which ε₁ rises through zero with an ε₂ under 2, or under 5 if that zero is sharp. The strongest peak of energy loss can lie far higher. Over 8 eV ε₁ often grazes zero, so the plasmon can be many eV wide, and another zero could have counted. Its energy hasn't been tested against measurement."], "structure": {"cell": {"a": 4.845, "b": 4.772, "c": 10.535, "beta": 91.45}, "sites": [["Ba", "2e", 0.2439, 0.25, 0.246], ["Pt", "2e", 0.2542, 0.25, 0.6191], ["Pt", "2e", 0.8054, 0.25, 0.0026], ["Sb", "2e", 0.2877, 0.25, 0.8801], ["Sb", "2e", 0.7495, 0.25, 0.5006]], "relaxed_in": "r²SCAN", "starting_structure": "a calculated one from the Open Quantum Materials Database"}, "values": {"unscreened_plasma_energy_of_free_electrons_eV": 4.11, "least_unscreened_plasma_energy_over_polarisations_eV": 2.46, "polarisation_of_plasmon_and_onset": "in the direction in which the crystal conducts best", "lowest_plasmon_eV": 12.23, "interband_onset_eV": null, "reflectance_percent": {"450 nm": 36, "550 nm": 43, "633 nm": 50, "650 nm": 52}, "permittivity_at_633_nm": {"ε1": -2.7, "ε2": 11}, "interband_ε2": {"0.5 eV": 49, "0.75 eV": 26, "1 eV": 28, "1.25 eV": 21, "1.5 eV": 16, "2 eV": 11, "3 eV": 9.1, "5 eV": 8.2}, "plasmonic_quality_−ε1/ε2_at_633_nm": 0.23, "colour_CIELAB": {"L*": 72, "a*": 3, "b*": 9, "C*": 10}, "sunlight_absorbed_by_an_opaque_piece_percent": 45, "daylight_through_a_10_nm_film_percent": 41, "width_of_hyperbolic_range_eV": 0.0, "absorption_of_a_small_sphere_in_water_um2_per_um3": {"400 to 700 nm": 22, "700 to 1350 nm": 7.4}, "mean_interband_ε2_from_800_to_2500_nm": 26}, "ground_state": {"method": "r²SCAN", "program": "dft", "energy_above_hull_meV_per_atom": 0, "magnetic_order": "none"}, "notes_on_the_results": {"notes": ["The free electrons' plasma energy is 4.11 eV (4.8 along b, 4.6 perpendicular to the bc plane and 2.5 along c). The plasmon is given for light polarised in the direction in which the crystal conducts best. That polarisation's ε₁ first rises through zero at 2.63 eV, but with an ε₂ of 9.0 that is too damped to count as a plasmon. The lowest zero that is sharp, or has little loss, is the plasmon at 12.23 eV.", "For light polarised in the direction in which the crystal conducts best, the ε₂ of the transitions between bands is already over 1 at 0.3 eV, the lowest energy that is looked at, so no onset is given. A clear window, in which it stays under 1 just above the plasmon, is looked for only where the plasmon lies under 5 eV.", "The absorption of a small sphere of it in water has no strong, clear peak between 0.5 and 5 eV, but rises to 47 μm² per μm³ by 5 eV. The sphere's plasmon needs ε₁ near −3.5 and a small ε₂.", "From 6.22 eV to 7.37 eV, ε₁ is negative for one polarisation and positive for another, and that is the widest of several such stretches. But to count as hyperbolic it has to be larger in size than ε₂ in both, and no such range is 0.05 eV wide. Within that stretch it comes nearest at 6.72 eV, where ε is −1.1 + 5.8i nearly perpendicular to the bc plane and 0.69 + 5.7i at 4° from c."]}, "run_times": {"this_property": ["r²SCAN single point with independent-particle optics (10 atoms, 252 k-points, 126-point k-mesh for the optics, 176 bands, k·p interpolation between the k-points): 35 s on 16 vCPUs (AMD EPYC)."]}}